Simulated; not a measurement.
{"property": "formation energy and charge levels of a defect in a 2D semiconductor or insulator", "host": "monolayer PdSe₂ (pentagonal)", "formula": "PdSe2", "defect": "O on a site of Se beside a vacancy on a site of Se", "symbol": "O_Se–v_Se", "series": ["Atoms on a site of Se, beside a vacancy on a site of Se, in monolayer PdSe₂, with what is put in changing", "Monolayers with O on the site of an anion beside a vacancy on the site of an anion, with the host changing"], "method": "Plane-wave PAW DFT in our DFT code, on a free-standing monolayer that repeats only in its plane, with no symmetry and no vibrations. r²SCAN+rVV10 made 84 rough relaxations in a cell of 48 sites at one k-point, from different sites, remade bonds, random moves and net spins, and from the lowest neutral shapes among 120 relaxations in a learned potential. The search had no starts from the learned potential PET-MAD. In 3,051 other cases its starts gave a neutral form over 0.1 eV (4% of a typical gap) below the other first starts' in 1.0%, and such a form of another defect in 2.4%. That test covered only neutral states. r²SCAN+rVV10 relaxed the lowest few at each charge in the main cell of 72 sites at Γ, and HSE06, which has no dispersion here, relaxed the lowest few of those, and each charge's shape at the next. r²SCAN+rVV10 also tried HSE06's lowest. rev-vdW-DF2 relaxed only r²SCAN+rVV10's lowest, or failing that HSE06's. Each of these three functionals has its own lattice, which is held. Forces were brought under 0.025 eV/Å. The charges from −2 to +2 were tried. The screened hybrid is a single point on HSE06's structure. It is r²SCAN with a share of exact exchange that follows the sheet's calculated screening, from 7% at short range to 100% at long range. Spin–orbit coupling is only in the values that name it, which are single points with any moment along the normal. Each listed charge's lowest state in the main cell was tested by our DFT code's search for lower electronic states. A charged cell is corrected to a lone defect by our own form of the dielectric-slab correction (after Komsa and others, Phys. Rev. X 4, 031044), with r²SCAN+rVV10's static polarisabilities and the far atoms' potentials.", "lab_check_and_known_error": "This kind missed its lab check for levels, sites and ionisation energies, and passed it for the type of doping. The levels were measured by tunnelling in Mo and W dichalcogenides on substrates, while these sheets are free, and are themselves uncertain by 0.1 to 0.35 eV. With spin–orbit shifts added, HSE06's one-electron levels missed 21 measured depths by 0.30 eV on average (14% of the gap, against a mark of 10%), mostly by being shallower, and ordered 87% of clearly different pairs rightly. Its charge transition levels missed 12 by 0.29 eV (15%), the screened hybrid's by 0.27 (14%), and both ordered only 55% rightly. HSE06 had the measured type of doping in 24 of 26 cases, and the site, shape or spin in 10 of 14, some of them measured on thicker crystals, and two hosts' ionisation energies missed by 3% on average. Before doubtful measurements were set aside those were 25 of 29, 10 of 15 and, for three hosts, 6%. No formation energy was checked against a measurement. In r²SCAN+rVV10, and mostly in Mo and W dichalcogenides, a cell about twice as large moved formation energies and levels by 0.02 eV on average (under 1% of the mean energy or gap), though a shallow carrier's can move by 0.2. In that functional VASP repeated 49 formation energies to 0.02 eV on average (0.7% of their mean size), and 99 levels to under 0.01 eV (0.3% of the gap). In 59 cases from across this kind, a search with three times the starts found an HSE06 state that was over 0.1 eV lower (4% of a typical gap) at 10 of 195 charges, by up to 0.85 eV, though at none in a Mo or W dichalcogenide.", "definitions": "A defect counts as named while its guests stay near their sites and no other atom leaves its own by most of a bond. Other defects of the same atoms, such as swaps, weren't searched in full. Charge transition levels are thermodynamic, between the lowest shapes and spins found at each charge, and include the weakly screened energy of charging a sheet in vacuum. Of the band gaps, only the screened hybrid's and G₀W₀'s have that energy too, so a level just beyond another method's edge (a negative depth) can be inside a free sheet's gap. The screened hybrid's depths can be a few tenths of an eV too large, as its gap is mostly wider than G₀W₀'s and lacks spin–orbit coupling. A substrate or a dielectric would narrow the gap, and make donors and acceptors shallower. A carrier spreads over the cell if its mean weight on the outer half of the atoms is over 60% of that on all. A charge that is only such a carrier isn't counted, and a method that doesn't hold a charge has no value for its levels. A defect that is positive at mid-gap acts as a donor, and one that is negative as an acceptor, while a neutral one may still be a deep trap. There two charges are given where a level lies within 0.1 eV, and a neutral defect's spread carrier counts as given up. The screening length is 2π times the in-plane polarisability. One-electron levels are Kohn–Sham eigenvalues above that method's valence band, aligned by the far atoms with no charge correction. They're among the ten bands on either side of the last filled one, less those that spread over the cell. Without spin or spin–orbit coupling each holds two electrons. HSE06's solid reservoirs have r²SCAN+rVV10's cells, which are scaled to its own minimum unless they hold layers, chains or molecules. In a limit that is rich in one of the host's elements, the monolayer sets the other's, and no further compound is considered. A method in which the monolayer is unstable against its elements has no such limits. Heights count from the bent sheet, and nearest atoms are in Å from the defect's middle, with z along the normal. Moments are Hirshfeld's. A small v is a vacancy.", "notes": ["HSE06 suits metals poorly, so its formation energies that rest on metallic Pd are less sure, though the levels don't rest on that. In HSE06, r²SCAN+rVV10 and rev-vdW-DF2 that metal has a cohesion of about 3.0, 4.4 and 4.0 eV an atom.", "O_Se–v_Se(0) is counted, in r²SCAN+rVV10 and the runs that start from it, with a net spin of 0 μB.", "O_Se–v_Se(0) has another spin within 0.05 eV in HSE06, so its spin is undecided.", "O_Se–v_Se(-1) is counted, in r²SCAN+rVV10 and the runs that start from it, with another shape. There: One Pd lies 0.84 Å inwards and 0.59 Å sideways from a site of Se, with 1 O at 2.05 Å, 2 Se at 2.44 and 2.59 Å and 2 Pd at 2.68 and 3.31 Å. One O lies 0.76 Å inwards from a site of Se, with 3 Pd at 2.05, 2.07 and 2.09 Å. A site of Pd is empty, and around it Se–Se is 3.39 and 3.69 Å, against 3.34 and 3.55 Å in the perfect sheet. The sheet bends by 0.3 Å across the cell.", "At the charge +2, HSE06 didn't hold a further hole at the defect."], "host_values": {"lattice_constants_Å": {"HSE06": [5.681, 5.846], "r²SCAN+rVV10": [5.642, 5.846], "rev-vdW-DF2": [5.678, 5.882]}, "bonds_in_HSE06_Å": {"Se–Se": [2.37], "Pd–Se": [2.43, 2.44]}, "band_gap_eV": {"HSE06": 2.21, "screened hybrid": 2.8, "r²SCAN+rVV10": 1.61, "rev-vdW-DF2": 1.39, "r²SCAN+rVV10 with spin–orbit coupling": 1.6, "G₀W₀ from r²SCAN, on HSE06's structure": 2.54}, "valence_band_from_the_vacuum_eV": {"HSE06": -5.97, "screened hybrid": -6.3, "r²SCAN+rVV10": -5.61, "rev-vdW-DF2": -5.6, "r²SCAN+rVV10 with spin–orbit coupling": -5.61}, "static_screening_length_in_r²SCAN+rVV10_Å": 28.5, "formation_energy_eV_per_formula_unit": {"HSE06": -1.3, "r²SCAN+rVV10": -0.51, "rev-vdW-DF2": -0.38}}, "formation_energy_when_neutral_eV": {"caution": "Some of these results are doubtful; see the notes after them.", "from O₂ gas and solid Se (P3_121)": {"HSE06": 3.8, "r²SCAN+rVV10": 3.21, "rev-vdW-DF2": 2.74}, "on the two limits": "They are lower bounds, since a guest's own compounds with the host's elements may form first, which can raise them by several eV.", "Se-rich, with O from O₂ gas": {"HSE06": 3.8, "r²SCAN+rVV10": 3.21, "rev-vdW-DF2": 2.74}, "Pd-rich, with O from O₂ gas": {"HSE06": 2.5, "r²SCAN+rVV10": 2.7, "rev-vdW-DF2": 2.36}, "notes_on_the_results": {"caution": ["At the charge 0, r²SCAN+rVV10 has another shape or spin than HSE06, and rev-vdW-DF2 starts from that."]}}, "energy_to_part_it_into_its_two_neutral_defects_eV": {"HSE06": -1.04, "r²SCAN+rVV10": -1.06, "rev-vdW-DF2": -0.87}, "charge_with_the_Fermi_level_at_mid_gap": {"HSE06": "0", "screened hybrid": "0", "r²SCAN+rVV10": "0", "rev-vdW-DF2": "0"}, "charges_stable_within_the_gap": {"HSE06": [1, 0, -1], "screened hybrid": [1, 0, -1, -2]}, "charge_transition_levels": [{"transition": "(+1/0)", "caution": "Some of these results are doubtful; see the notes after them.", "from_the_vacuum_eV": {"HSE06": -5.45, "screened hybrid": -5.52, "r²SCAN+rVV10": -5.49, "rev-vdW-DF2": -5.63, "r²SCAN+rVV10 with spin–orbit coupling": -5.49}, "above_the_valence_band_eV": {"HSE06": 0.52, "screened hybrid": 0.78, "r²SCAN+rVV10": 0.12, "rev-vdW-DF2": -0.03, "r²SCAN+rVV10 with spin–orbit coupling": 0.12}, "below_the_conduction_band_eV": {"HSE06": 1.69, "screened hybrid": 2.02, "r²SCAN+rVV10": 1.49, "rev-vdW-DF2": 1.43, "r²SCAN+rVV10 with spin–orbit coupling": 1.49}, "notes_on_the_results": {"caution": ["At the charge 0, r²SCAN+rVV10 has another shape or spin than HSE06, and rev-vdW-DF2 starts from that."]}}, {"transition": "(0/-1)", "from_the_vacuum_eV": {"HSE06": -4.49, "screened hybrid": -4.55, "r²SCAN+rVV10": -4.7, "rev-vdW-DF2": -4.7, "r²SCAN+rVV10 with spin–orbit coupling": -4.7}, "above_the_valence_band_eV": {"HSE06": 1.49, "screened hybrid": 1.75, "r²SCAN+rVV10": 0.92, "rev-vdW-DF2": 0.9, "r²SCAN+rVV10 with spin–orbit coupling": 0.9}, "below_the_conduction_band_eV": {"HSE06": 0.72, "screened hybrid": 1.06, "r²SCAN+rVV10": 0.69, "rev-vdW-DF2": 0.49, "r²SCAN+rVV10 with spin–orbit coupling": 0.7}, "notes_on_the_results": {"caution": ["At the charge 0, r²SCAN+rVV10 has another shape or spin than HSE06, and rev-vdW-DF2 starts from that. At the charge -1, r²SCAN+rVV10 has another shape or spin than HSE06, and rev-vdW-DF2 starts from that."]}}, {"transition": "(-1/-2)", "caution": "Some of these results are doubtful; see the notes after them.", "from_the_vacuum_eV": {"HSE06": -3.54, "screened hybrid": -3.71, "r²SCAN+rVV10": -3.58, "rev-vdW-DF2": -3.7, "r²SCAN+rVV10 with spin–orbit coupling": -3.58}, "above_the_valence_band_eV": {"HSE06": 2.43, "screened hybrid": 2.59, "r²SCAN+rVV10": 2.03, "rev-vdW-DF2": 1.9, "r²SCAN+rVV10 with spin–orbit coupling": 2.03}, "below_the_conduction_band_eV": {"HSE06": -0.22, "screened hybrid": 0.21, "r²SCAN+rVV10": -0.42, "rev-vdW-DF2": -0.5, "r²SCAN+rVV10 with spin–orbit coupling": -0.42}, "notes_on_the_results": {"caution": ["At the charge -1, r²SCAN+rVV10 has another shape or spin than HSE06, and rev-vdW-DF2 starts from that."]}}], "agreement_of_the_methods": "HSE06, r²SCAN+rVV10 and rev-vdW-DF2 agree on the sign of the formation energy from the elements, and span 1.06 eV, or 28% of the largest. HSE06, screened hybrid, r²SCAN+rVV10 and rev-vdW-DF2 agree on its charge at mid-gap. From the vacuum, the 4 functionals' (+1/0) levels span 0.18 eV, or 8% of HSE06's gap. From the vacuum, the 4 functionals' (0/-1) levels span 0.21 eV, or 9% of HSE06's gap. From the vacuum, the 4 functionals' (-1/-2) levels span 0.17 eV, or 8% of HSE06's gap.", "states": [{"charge": 1, "method": "HSE06", "net_spin_μB": 1, "structure": "One O lies 0.73 Å inwards and 0.27 Å sideways from a site of Se, with 2 Pd at 2.03 Å. A site of Se is empty, and around it Pd–Pd is 4.05 Å, against 4.08 Å in the perfect sheet. The two sites are 2.37 Å apart. The sheet bends by 0.2 Å across the cell.", "largest_moments_μB": ["O 0.76", "Pd 0.13", "Pd 0.12"], "Bader_charges_e": ["O -0.68"], "one_electron_levels_in_the_gap_eV": {"HSE06": ["1.10: up, empty, 50% on Pd, 48% on Se", "1.54: up, empty, 50% on Se, 49% on Pd", "2.12: up, empty, 52% on Se, 45% on Pd", "1.10: down, empty, 50% on Pd, 48% on Se", "1.37: down, empty, 52% on O, 32% on Pd, 16% on Se", "1.57: down, empty, 46% on Pd, 46% on Se, 8% on O"], "r²SCAN+rVV10 with spin–orbit coupling": ["0.48: empty", "0.57 (×2): empty", "0.99 (×2): empty", "1.51: empty"]}, "charge_correction_eV": 0.63, "nearest_atoms": ["O 0.72 -0.78 -0.06", "Pd 2.60 -0.03 -0.22", "Pd 0.02 -2.68 -0.11", "Pd -0.11 3.02 0.02", "Pd -2.93 0.12 0.05", "Se 2.19 -3.47 0.61", "Se 3.38 -2.20 -0.97", "Se 2.07 2.21 0.72", "Se -2.28 -2.06 -0.78", "Se -2.33 3.66 -0.71", "Se -3.55 2.35 0.83"]}, {"charge": 0, "method": "HSE06", "net_spin_μB": 2, "structure": "One O lies 0.72 Å inwards and 0.33 Å sideways from a site of Se, with 2 Pd at 2.01 Å. A site of Se is empty, and around it Pd–Pd is 3.84 Å, against 4.08 Å in the perfect sheet. The two sites are 2.37 Å apart. The sheet bends by 0.1 Å across the cell.", "largest_moments_μB": ["O 0.76", "Pd 0.27", "Pd 0.25", "Pd 0.14", "Pd 0.14", "Se 0.08", "Se 0.07"], "Bader_charges_e": ["O -0.67"], "one_electron_levels_in_the_gap_eV": {"HSE06": ["0.78: up, filled, 50% on Se, 48% on Pd", "1.55: up, empty, 50% on Se, 49% on Pd", "1.46: down, empty, 56% on O, 30% on Pd, 14% on Se", "1.54: down, empty, 53% on Pd, 44% on Se", "2.09: down, empty, 50% on Pd, 49% on Se"], "r²SCAN+rVV10 with spin–orbit coupling": ["0.18 (×2): filled", "0.53 (×2): filled", "0.70 (×2): empty", "1.14 (×2): empty"]}, "nearest_atoms": ["O 0.74 -0.80 -0.04", "Pd 0.04 -2.68 -0.09", "Pd 2.59 -0.04 -0.22", "Pd -0.24 2.97 0.00", "Pd -2.90 0.21 0.14", "Se 1.94 2.15 0.70", "Se 2.21 -3.48 0.62", "Se -2.22 -1.96 -0.73", "Se 3.38 -2.21 -0.99", "Se -2.42 3.70 -0.74", "Se -3.58 2.42 0.87"], "next_states_found": [{"higher_by_eV": {"HSE06": 0.03}, "net_spin_μB": 0, "structure": "One O lies 0.70 Å inwards and 0.21 Å sideways from a site of Se, with 2 Pd at 2.01 Å. A site of Se is empty, and around it Pd–Pd is 3.99 Å, against 4.08 Å in the perfect sheet. The two sites are 2.37 Å apart. The sheet bends by 0.2 Å across the cell."}]}, {"charge": -1, "method": "HSE06", "net_spin_μB": 1, "structure": "One O lies 0.64 Å inwards and 0.30 Å sideways from a site of Se, with 2 Pd at 1.99 Å. Around a taken site of Se, Pd–Pd has closed from 4.08 to 3.59 Å. A site of Se is empty, and around it Pd–Pd is 3.78 Å, against 4.08 Å in the perfect sheet. The two sites are 2.37 Å apart. The sheet bends by 0.1 Å across the cell.", "largest_moments_μB": ["Pd 0.29", "Pd 0.24", "Se 0.08", "Se 0.07"], "Bader_charges_e": ["O -0.93"], "one_electron_levels_in_the_gap_eV": {"HSE06": ["0.11: up, filled, 67% on Se, 30% on Pd", "0.37: up, filled, 37% on Se, 32% on O, 31% on Pd", "0.60: up, filled, 50% on O, 36% on Pd, 14% on Se", "0.88: up, filled, 50% on Se, 48% on Pd", "1.68: up, empty, 50% on Se, 49% on Pd", "0.04: down, filled, 69% on Se, 30% on Pd", "0.13: down, filled, 67% on Se, 30% on Pd", "0.38: down, filled, 38% on Se, 32% on O, 30% on Pd", "0.60: down, filled, 50% on O, 36% on Pd, 14% on Se", "1.65: down, empty, 54% on Pd, 44% on Se"], "r²SCAN+rVV10 with spin–orbit coupling": ["0.06: filled", "0.14: filled", "0.30: filled", "0.34: filled", "0.41: filled", "0.46: filled", "0.78: empty", "1.30: empty", "1.37: empty"]}, "charge_correction_eV": 0.68, "nearest_atoms": ["O 0.73 -0.79 0.02", "Pd 2.57 -0.09 -0.28", "Pd 0.08 -2.67 -0.09", "Pd -0.26 2.94 -0.04", "Pd -2.87 0.21 0.15", "Se 1.91 2.08 0.65", "Se -2.17 -1.93 -0.74", "Se 2.22 -3.47 0.64", "Se 3.38 -2.24 -0.99", "Se -2.44 3.69 -0.76", "Se -3.58 2.42 0.87"], "next_states_found": [{"higher_by_eV": {"HSE06": 0.04}, "net_spin_μB": 1, "structure": "One Pd lies 0.84 Å inwards and 0.61 Å sideways from a site of Se, with 1 O at 2.04 Å, 2 Se at 2.52 and 2.58 Å and 2 Pd at 2.76 and 3.29 Å. One O lies 0.69 Å inwards and 0.07 Å sideways from a site of Se, with 3 Pd at 2.04, 2.06 and 2.09 Å. A site of Pd is empty, and around it Se–Se is 3.42 and 3.77 Å, against 3.33 and 3.55 Å in the perfect sheet. The sheet bends by 0.2 Å across the cell."}]}, {"charge": -2, "method": "HSE06", "net_spin_μB": 0, "structure": "One Pd lies 0.80 Å inwards and 0.59 Å sideways from a site of Se, with 1 O at 2.09 Å, 2 Se at 2.54 and 2.59 Å and 2 Pd at 2.65 and 3.32 Å. One O lies 0.71 Å inwards from a site of Se, with 3 Pd at 2.06 (×2) and 2.09 Å. A site of Pd is empty, and around it Se–Se is 3.47 and 3.73 Å, against 3.33 and 3.55 Å in the perfect sheet. The sheet bends by 0.2 Å across the cell.", "Bader_charges_e": ["Pd +0.29", "O -0.97"], "one_electron_levels_in_the_gap_eV": {"HSE06": ["0.09: filled, 57% on Se, 40% on Pd", "0.18 (×2): filled, 54% on Se, 38% on Pd, 8% on O", "0.43: filled, 44% on Pd, 33% on Se, 23% on O", "0.52: filled, 77% on Se, 22% on Pd", "0.96: filled, 53% on Se, 43% on Pd"], "r²SCAN+rVV10 with spin–orbit coupling": ["0.10 (×2): filled", "0.16 (×2): filled", "0.21 (×2): filled", "0.45 (×2): filled", "0.52 (×2): filled", "0.80 (×2): filled", "1.53 (×2): empty"]}, "charge_correction_eV": 2.68, "nearest_atoms": ["Pd -0.02 0.51 -0.01", "O 1.75 -0.61 -0.04", "Se -2.02 2.03 0.36", "Pd 1.19 -2.59 -0.09", "Pd 3.72 0.01 -0.23", "Se -1.02 -1.79 -0.66", "Pd 1.04 2.94 -0.05", "Se -4.11 -0.63 1.07", "Se 3.10 2.10 0.79", "Se 3.38 -3.41 0.62", "Se -1.05 3.69 -0.99", "Se 4.57 -2.17 -0.97", "Se -5.13 0.60 -0.63", "Se -2.27 -3.30 0.77"], "next_states_found": [{"higher_by_eV": {"HSE06": 0.27}, "net_spin_μB": 0, "structure": "One O lies 0.57 Å inwards and 0.37 Å sideways from a site of Se, with 2 Pd at 1.98 Å. Around a taken site of Se, Pd–Pd has closed from 4.08 to 3.56 Å. A site of Se is empty, and around it Pd–Pd is 3.54 Å, against 4.08 Å in the perfect sheet. The two sites are 2.37 Å apart. The sheet bends by 0.2 Å across the cell."}]}], "lowest_neutral_shapes_of_the_search": [{"method": "r²SCAN+rVV10, roughly, in the small cell", "above_the_lowest_eV": 0.0, "net_spin_μB": 2, "structure": "One O lies 0.81 Å inwards and 0.28 Å sideways from a site of Se, with 2 Pd at 2.00 Å. A site of Se is empty, and around it Pd–Pd is 3.84 Å, against 4.06 Å in the perfect sheet. The two sites are 2.39 Å apart. The sheet bends by 0.2 Å across the cell."}, {"method": "r²SCAN+rVV10, roughly, in the small cell", "above_the_lowest_eV": 0.06, "net_spin_μB": 0, "structure": "One Pd lies 0.87 Å inwards and 0.63 Å sideways from a site of Se, with 1 O at 2.03 Å, 2 Se at 2.45 and 2.55 Å and 2 Pd at 2.75 and 3.30 Å. One O lies 0.71 Å inwards and 0.07 Å sideways from a site of Se, with 3 Pd at 2.03, 2.06 and 2.10 Å. A site of Pd is empty, and around it Se–Se is 3.53 and 3.67 Å, against 3.34 and 3.55 Å in the perfect sheet. The sheet bends by 0.3 Å across the cell."}], "run_times": ["r²SCAN+rVV10 single point in our DFT code (48 atoms): 26 s on 4 vCPUs (AMD EPYC).", "r²SCAN+rVV10 rough relaxations of the search, up to eight in turn, in our DFT code, 20 runs (47 atoms): 121 to 2,500 s each on 4 vCPUs (AMD EPYC 9755).", "relaxations with a learned potential, and not DFT (47 atoms): 2 s on one shared H100.", "r²SCAN+rVV10 single point in our DFT code, 6 runs (71 to 72 atoms): 35 to 205 s each on 16 vCPUs (AMD EPYC, AMD EPYC 9755).", "r²SCAN+rVV10 relaxation in our DFT code, 16 runs (71 atoms): 156 to 484 s each on 16 vCPUs (AMD EPYC 9755).", "HSE06 single point in our DFT code (72 atoms): 16 s on one H100.", "HSE06 relaxation in our DFT code, 14 runs (71 atoms): 13 to 42 s each on one H100.", "HSE06 search for a lower electronic state in our DFT code, 7 runs (71 atoms): 38 to 136 s each on one H100.", "r²SCAN+rVV10 search for a lower electronic state in our DFT code, 5 runs (71 atoms): 377 to 1,096 s each on 16 vCPUs (AMD EPYC 9755).", "screened hybrid single point in our DFT code (72 atoms): 30 s on one H200.", "screened hybrid single point with a search for a lower electronic state in our DFT code, 4 runs (71 atoms): 77 to 123 s each on one H100.", "rev-vdW-DF2 single point in our DFT code (72 atoms): 33 s on 16 vCPUs (AMD EPYC).", "rev-vdW-DF2 relaxation with a search for a lower electronic state in our DFT code, 4 runs (71 atoms): 114 to 418 s each on 16 vCPUs (AMD EPYC 9755).", "r²SCAN+rVV10 spin–orbit single point in our DFT code (72 atoms): 17 s on one H100.", "r²SCAN+rVV10 spin–orbit single point with a search for a lower electronic state in our DFT code, 4 runs (71 atoms): 22 to 37 s each on one H100."]}